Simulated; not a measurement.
{"formula": "MoP", "space_group": "P-6m2", "property": "relaxed structure and formation energy", "method": {"name": "r²SCAN", "program": "dft", "known_error": "On compounds other than oxides and halides in our tests, it missed measured formation enthalpies by 0.06 eV per atom and volumes by 1.6% on average."}, "notes": ["A learned potential took the relaxation's first steps, and DFT finished it. No distortion of lower symmetry was looked for, except any that an order of spins or orbitals brings, so the crystal may be unstable against one.", "The hull is built from a list of measured and predicted phases of these elements, in the same method. Most of those were relaxed by a learned potential and then loosely by DFT, which in a few left the potential's cell as it was.", "In our tests the cohesive energies of 22 transition metals missed by 0.4 eV per atom on average, and a compound carries its elements' errors in proportion.", "The states at the Fermi level are averaged over about 0.1 eV.", "The formation energy is relative to bcc Mo and black P (measured enthalpies start from red P or else from white P, which lies higher)."], "values": {"formation_energy_eV_per_atom": -0.709, "energy_above_hull_meV_per_atom": 0, "cohesive_energy_eV_per_atom": 5.22, "band_gap_eV": 0.0, "states_at_fermi_level_per_eV_per_atom": 0.37, "unenhanced_sommerfeld_coefficient_mJ_per_K2_per_mol_of_atoms": 0.87, "density_g_per_cm3": 7.31, "volume_Å3_per_atom": 14.42, "magnetic_order": "none", "dimensions_of_bonding": 3, "is_polar": false, "nearest_neighbours_Å": {"Mo–P": 2.45}, "neighbours": {"Mo": "6 P at 2.45 Å and 8 Mo (2 at 3.18 and 6 at 3.23 Å) [MoP₆ trigonal prism]", "P": "6 Mo at 2.45 Å"}, "lowest_mixture_of_other_formulas": [{"formula": "Mo4P3", "space_group": "Pnma", "share_of_atoms": 0.583, "formation_energy_eV_per_atom": -0.586, "structure_is_from": "the Materials Project"}, {"formula": "Mo2P3", "space_group": "P-6m2", "share_of_atoms": 0.417, "formation_energy_eV_per_atom": -0.609, "structure_is_from": "OQMD"}], "energy_above_that_mixture_meV_per_atom": -114}, "measured": ["Measured at an unlisted temperature: a = 3.223 Å and c = 3.191 Å (Acta Chemica Scandinavica 17, 37, 1963; COD 1539074). The relaxed volume is 0.5% larger.", "The measured topological class is that of a semimetal whose bands touch, with triply degenerate points, by angle-resolved photoemission, on a single crystal (Lv et al., arXiv:1610.08877, 2016).", "The measured bulk modulus is 213 GPa, at room temperature, by x-ray diffraction under pressure, on a powder (Chi et al., arXiv:1710.00472, 2017).", "The measured Debye temperature is 573 K, from the low-temperature specific heat, on a single crystal (Kumar et al., Nature Communications, 2019).", "The measured Sommerfeld coefficient is 2.37 mJ/K² per mole of formula units, from the heat capacity, on a single crystal (Kumar et al., Nature Communications, 2019).", "Measured: Sommerfeld coefficient 1.19 mJ/(K² mol of atoms) (from the heat capacity, on a single crystal).", "Measured: density 7.2 g/cm³ (X-ray).", "Measured: density 7.34 g/cm³.", "Measured: volume 14.35 Å³/atom (diffraction)."], "structure": {"cell": {"a": 3.235, "c": 3.182}, "sites": [["Mo", "1a", 0, 0, 0], ["P", "1d", "1/3", "2/3", 0.5]], "relaxed_in": "r²SCAN", "before_relaxation": {"source": "a measured one from the Crystallography Open Database", "space_group": "P-6m2", "cell": {"a": 3.223, "c": 3.191}, "sites": [["Mo", "1a", 0, 0, 0], ["P", "1d", "1/3", "2/3", 0.5]]}}, "notes_on_the_results": {"notes": ["Learned potentials relaxed some other structures of this formula and put them higher, and DFT didn't calculate them. The nearest is in space group Pnma, and is estimated to lie about 90 meV per atom higher.", "The relaxed crystal is itself among the listed phases, one from the Materials Project, and the Materials Project or the COD lists a sample in its space group.", "No lower state came from starting with parallel spins."]}, "run_times": {"relaxation_and_ground_state": ["r²SCAN single point, 4 runs (2 atoms): from 2 s (13×13×13 k-mesh, light settings) to 23 s (13×13×13 k-mesh, spin-polarised, light settings) on 4 vCPUs, summing to 35 s.", "r²SCAN relaxation, 2 runs (2 atoms): 21 s (16×16×16 k-mesh, 5 steps) and 22 s (21×21×21 k-mesh, 4 steps) on 4 vCPUs (AMD EPYC).", "r²SCAN single point with band energies (2 atoms, 12×12×12 k-mesh, bands at 502 k-points): 5 s on 4 vCPUs (AMD EPYC).", "Together these used 5.5 vCPU-minutes."]}}